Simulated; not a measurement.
{"formula": "Sr2GdRuO6", "space_group": "I4/m", "property": "band gap and magnetic moments under pressure", "method": {"name": "r²SCAN, from cells of slightly less and more volume with the shape and atoms relaxed, at 0 K", "program": "dft", "known_error": "In our tests of r²SCAN on nine mostly stiff crystals without moments, the gap's dE/d ln V was on average 1.0 eV from the measured one and its dE/dP 7 meV per GPa, though a soft crystal's error per GPa can be many times that, and those tests say nothing of a magnet's slopes."}, "notes": ["The remaining notes are on the crystal's structure and ground state.", "A real form can lie above another if it is made at high pressure or temperature. DFT can also misrank two forms, as r²SCAN puts rutile above anatase, and hcp Co above bcc.", "r²SCAN can choose the wrong magnetic order, or give one to a crystal that really has none."], "caution": "Some of these results are doubtful; see the notes after them.", "values": {"gap_slope_with_pressure_meV_per_GPa": -8.6, "gap_slope_with_log_volume_eV": 1.23, "least_direct_gap_slope_with_log_volume_eV": 0.41, "log_moment_slope_with_log_volume": 0.07, "hydrostatic_bulk_modulus_GPa": 143}, "structure": {"cell": {"a": 5.773, "c": 8.365}, "sites": [["Sr", "4d", 0, 0.5, 0.25], ["Gd", "2a", 0, 0, 0], ["Ru", "2b", 0, 0, 0.5], ["O", "4e", 0, 0, 0.2665], ["O", "8h", 0.2095, 0.3278, 0]], "relaxed_in": "r²SCAN", "starting_structure": "a calculated one from the Materials Project"}, "ground_state": {"method": "r²SCAN", "program": "dft", "energy_above_hull_meV_per_atom": 12, "band_gap_eV": 1.04, "magnetic_order": "antiferromagnetic"}, "notes_on_the_results": {"notes": ["With 2% less and more volume (steps of 0.02 in ln V), and the shape and atoms relaxed, in the same magnetic order, the pressure changes by +2.98 and −2.74 GPa, which is a bulk modulus of 143 GPa. Each 1% of volume changes a by 0.38% and c by 0.24%.", "The r²SCAN gap changes by −26 meV when squeezed and by +24 meV when stretched, so dE/d ln V is 1.23 eV and dE/dP is −8.6 meV per GPa.", "The least direct gap changes by −9 meV when squeezed and by +8 meV when stretched, so its dE/d ln V is 0.41 eV and its dE/dP is −2.9 meV per GPa.", "The integral of the spin density's size, which is 0.99 μB per atom, changes by −0.14% when squeezed and by +0.13% when stretched, so d ln m/d ln V is 0.07.", "A small strain leads to a lower energy, so the structure may be unstable, and these results are for it with its symmetry kept.", "A slope of under 1 eV in the volume is within the method's error, so even its sign is unsure.", "The remaining notes are on the crystal's structure and ground state.", "The crystal lies 12 meV per atom above another structure of this formula, one from the Materials Project in space group P2_1/c.", "Without a U, the gap in r²SCAN of a compound with moments on an open d shell can be several times too narrow.", "The ground state leaves out spin–orbit coupling, which is strong on Ru, and can change or remove the moments, and with them the order and any gap."]}, "run_times": {"this_property": ["r²SCAN relaxation in a fixed cell, 5 runs (20 atoms, 150 k-points, spin-polarised): from 12 s (2 steps) to 27 s (3 steps) on 16 vCPUs, summing to 95 s.", "r²SCAN single point with band energies, 3 runs (20 atoms, 150 k-points, bands at 18 k-points, spin-polarised): 9 to 18 s each on 16 vCPUs, summing to 41 s.", "Together these used 36 vCPU-minutes."]}}